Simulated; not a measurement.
{"material": "amorphous Ge₂Y₂O₇ on 4H-SiC", "family": "amorphous insulators on GaN and silicon carbide", "design": {"channel": "4H-SiC", "host": "Y", "guest": "Ge", "share": 0.5, "nitrogen": 0}, "what": "one cell of amorphous Ge₂Y₂O₇", "formula": "Y20Ge20O70", "method": "Quenched from the melt with the learned potential PET-MAD, which also gave the vibrations, and relaxed with its cell in r²SCAN (our DFT code). The gap with vibrations is from one snapshot, so its difference from the gap at rest is noisy. A gap is at Γ. It passes over one filled level for every 20 anions, and up to as many empty ones that are spread over fewer than ten atoms. The optical permittivity is from r²SCAN in VASP.", "check_against_measurements": {"summary": "Barriers for holes were compared with 18 photoemission values from three groups, mostly of simple oxides on GaN. A change of insulator within one group's values was 0.63 eV off, against 1.03 eV for predicting no change, but among the metal oxides alone it was hardly better than predicting no change. Barriers for electrons failed the same check (1.6 eV off, no better than no change), and oxynitrides, the interface's own dipole and the other properties are unchecked.", "properties": {"barrier for holes": {"bar": "missed, with an error in a change of 0.63 eV, where 0.5 was allowed and predicting no change gives 1.03", "least_change_taken_as_resolved": "0.65 eV"}}, "failed": {"barrier for electrons": "an error in a change of 1.63 eV, against a bar of 0.50 and 1.60 for predicting no change"}}, "known_limit": "Against 12 measured cases on GaN and SiC, ten of this method's conduction edges were within about 0.8 eV, as often high as low. MgO's was about 3 eV too low, and that of an oxide of Al and Ti 1.5 eV too high. So a change in the barrier for electrons between insulators was no better than predicting none.", "caveats": ["By our own rule, a cell is partly crystallised if its cations' strongest Bragg peak is over half a perfect crystal's. Glassy ones have 0.15 to 0.4 of it, and some lie between.", "The hybrid's gaps of these glasses can miss those of real films by about 2 eV either way. Silica's is 9.9 eV against a measured 8.9 (Afanas'ev and Stesmans, 2000), and MgO's barriers on GaN are 2.3 eV for holes and 0.1 for electrons, against a measured 1.2 and 2.8 (Supardan and colleagues, 2019)."], "quench_ps": 13.8, "partly_crystallised": false, "density_g_cm3": 4.579, "optical_permittivity_zz": 3.31, "gap_ev": {"r2scan": 3.532, "hse06": 4.628, "dielectric_dependent_pbe0": 5.879, "dielectric_dependent_pbe0_with_vibrations": 5.549}, "cations": {"Ge": {"anions_around": 4.2, "median_bond_angstrom": 1.774}, "Y": {"anions_around": 6.55, "median_bond_angstrom": 2.322}}, "largest_force_left_ev_angstrom": 0.035, "structure_from_learned_potential": {"lattice_angstrom": [[11.661, 0.0, 0.0], [0.0, 11.661, 0.0], [0.0, 0.0, 11.661]], "sites_fractional": [["O", 0.4923, 0.0471, 0.1879], ["Ge", 0.8783, 0.765, 0.4385], ["O", 0.6304, 0.8655, 0.1621], ["O", 0.4659, 0.9621, 0.9747], ["Ge", 0.6771, 0.9313, 0.4896], ["O", 0.3898, 0.2099, 0.8975], ["Ge", 0.9341, 0.0958, 0.8402], ["O", 0.0779, 0.4836, 0.9122], ["O", 0.8563, 0.9753, 0.8772], ["Y", 0.3124, 0.031, 0.2664], ["O", 0.2588, 0.9684, 0.0974], ["Y", 0.6865, 0.0386, 0.229], ["O", 0.0368, 0.0504, 0.0422], ["Y", 0.9335, 0.8526, 0.0224], ["O", 0.085, 0.0657, 0.8328], ["O", 0.6326, 0.2759, 0.4881], ["O", 0.1362, 0.2861, 0.5062], ["Y", 0.176, 0.4274, 0.6255], ["Ge", 0.8858, 0.5778, 0.6306], ["O", 0.1905, 0.9444, 0.4039], ["O", 0.6867, 0.0619, 0.4172], ["Ge", 0.3882, 0.3391, 0.8133], ["Ge", 0.53, 0.7452, 0.7869], ["O", 0.7541, 0.9691, 0.6115], ["Y", 0.2094, 0.1078, 0.9887], ["O", 0.3015, 0.8633, 0.5686], ["O", 0.3304, 0.4498, 0.8975], ["O", 0.5213, 0.3933, 0.7615], ["Ge", 0.0526, 0.9422, 0.3496], ["Y", 0.7765, 0.6123, 0.9408], ["O", 0.0594, 0.8463, 0.2291], ["O", 0.8763, 0.7536, 0.8784], ["Y", 0.765, 0.1652, 0.5802], ["O", 0.5782, 0.8887, 0.7707], ["O", 0.0315, 0.5596, 0.6169], ["Y", 0.2895, 0.8228, 0.9795], ["O", 0.459, 0.6098, 0.2384], ["Y", 0.1621, 0.7026, 0.5906], ["O", 0.4622, 0.7081, 0.6561], ["Y", 0.445, 0.2265, 0.5535], ["O", 0.193, 0.3871, 0.2628], ["Ge", 0.4978, 0.9134, 0.111], ["Y", 0.5056, 0.2101, 0.076], ["O", 0.6236, 0.2685, 0.2306], ["O", 0.0468, 0.61, 0.1774], ["O", 0.9287, 0.4256, 0.3075], ["O", 0.8556, 0.7241, 0.5875], ["Y", 0.4438, 0.5764, 0.0428], ["Y", 0.036, 0.2798, 0.3531], ["O", 0.2762, 0.9574, 0.8378], ["O", 0.4154, 0.7814, 0.1205], ["O", 0.0569, 0.2994, 0.7127], ["O", 0.8646, 0.4404, 0.0028], ["Ge", 0.4357, 0.7962, 0.538], ["O", 0.1532, 0.3035, 0.0481], ["O", 0.2458, 0.6831, 0.2826], ["O", 0.8207, 0.485, 0.5294], ["O", 0.9299, 0.9112, 0.4286], ["O", 0.0394, 0.7148, 0.4201], ["O", 0.5755, 0.1706, 0.7129], ["O", 0.8617, 0.9874, 0.1787], ["O", 0.2188, 0.5942, 0.7433], ["O", 0.8254, 0.7154, 0.0983], ["Ge", 0.6312, 0.293, 0.7906], ["O", 0.1308, 0.0657, 0.5927], ["O", 0.3982, 0.3984, 0.1226], ["Ge", 0.5997, 0.3452, 0.3584], ["Y", 0.3342, 0.5059, 0.3544], ["Ge", 0.267, 0.3284, 0.143], ["O", 0.8438, 0.535, 0.7648], ["O", 0.8367, 0.6474, 0.3435], ["O", 0.6259, 0.3035, 0.9413], ["O", 0.6256, 0.5918, 0.0577], ["O", 0.6766, 0.1259, 0.0702], ["O", 0.4359, 0.7117, 0.8961], ["Ge", 0.3916, 0.7414, 0.2806], ["Y", 0.459, 0.0316, 0.7969], ["Ge", 0.0438, 0.1917, 0.6029], ["Y", 0.6859, 0.6865, 0.2058], ["O", 0.9312, 0.206, 0.4938], ["O", 0.1044, 0.8409, 0.9292], ["O", 0.3336, 0.1168, 0.4366], ["O", 0.9214, 0.1223, 0.6912], ["O", 0.238, 0.5455, 0.5004], ["O", 0.6829, 0.4748, 0.3318], ["O", 0.0866, 0.8434, 0.6868], ["O", 0.4131, 0.8829, 0.3136], ["O", 0.3684, 0.0731, 0.6418], ["Ge", 0.825, 0.5002, 0.3811], ["Ge", 0.9639, 0.0934, 0.1604], ["Ge", 0.2094, 0.5509, 0.885], ["Y", 0.7749, 0.2788, 0.0601], ["O", 0.8994, 0.2167, 0.9219], ["O", 0.6657, 0.6855, 0.7999], ["O", 0.9269, 0.2379, 0.1786], ["O", 0.25, 0.6313, 0.0041], ["O", 0.4217, 0.6922, 0.4309], ["O", 0.3172, 0.186, 0.1486], ["Ge", 0.2664, 0.02, 0.5384], ["Ge", 0.1302, 0.9207, 0.8025], ["O", 0.4534, 0.3662, 0.3961], ["O", 0.7661, 0.3025, 0.7306], ["Ge", 0.0954, 0.7045, 0.2755], ["Y", 0.9301, 0.3795, 0.8237], ["Y", 0.026, 0.4496, 0.0988], ["Y", 0.7767, 0.8433, 0.7565], ["O", 0.7295, 0.8156, 0.407], ["O", 0.5332, 0.9078, 0.5231], ["O", 0.3258, 0.3197, 0.6783], ["O", 0.0552, 0.0844, 0.288]]}, "structure_after_r2scan": {"lattice_angstrom": [[11.713, -0.168, 0.115], [-0.168, 11.635, -0.164], [0.115, -0.164, 11.583]], "sites_fractional": [["O", 0.5031, 0.0287, 0.1944], ["Ge", 0.8798, 0.7644, 0.4379], ["O", 0.6298, 0.8451, 0.1384], ["O", 0.4745, 0.9921, 0.976], ["Ge", 0.6764, 0.9279, 0.4965], ["O", 0.3858, 0.2092, 0.89], ["Ge", 0.9391, 0.0956, 0.8427], ["O", 0.0786, 0.4745, 0.9165], ["O", 0.8606, 0.9735, 0.879], ["Y", 0.323, 0.0272, 0.2613], ["O", 0.2503, 0.9861, 0.0921], ["Y", 0.6955, 0.0047, 0.2346], ["O", 0.0332, 0.0557, 0.033], ["Y", 0.9299, 0.8463, 0.0189], ["O", 0.0897, 0.0657, 0.8268], ["O", 0.6362, 0.2745, 0.4661], ["O", 0.1367, 0.2786, 0.5071], ["Y", 0.1821, 0.4238, 0.6237], ["Ge", 0.8855, 0.5756, 0.6282], ["O", 0.1904, 0.9469, 0.3925], ["O", 0.6833, 0.0544, 0.4187], ["Ge", 0.3921, 0.3418, 0.8153], ["Ge", 0.5282, 0.7577, 0.7929], ["O", 0.7597, 0.9711, 0.6123], ["Y", 0.2083, 0.1201, 0.984], ["O", 0.2906, 0.8678, 0.5642], ["O", 0.3302, 0.4518, 0.9014], ["O", 0.5331, 0.3973, 0.7924], ["Ge", 0.0536, 0.9422, 0.3394], ["Y", 0.7685, 0.6073, 0.9337], ["O", 0.065, 0.8376, 0.2227], ["O", 0.8699, 0.7502, 0.8725], ["Y", 0.7641, 0.167, 0.5748], ["O", 0.586, 0.8995, 0.7842], ["O", 0.0297, 0.5529, 0.615], ["Y", 0.2768, 0.8298, 0.9846], ["O", 0.4754, 0.637, 0.2361], ["Y", 0.1613, 0.6969, 0.589], ["O", 0.4365, 0.7326, 0.6742], ["Y", 0.4462, 0.2288, 0.5416], ["O", 0.1917, 0.373, 0.2847], ["Ge", 0.5058, 0.9077, 0.093], ["Y", 0.5173, 0.1744, 0.068], ["O", 0.6092, 0.2912, 0.2051], ["O", 0.0599, 0.597, 0.1823], ["O", 0.9256, 0.422, 0.3023], ["O", 0.8565, 0.7219, 0.5862], ["Y", 0.4362, 0.5872, 0.0458], ["Y", 0.0341, 0.2789, 0.355], ["O", 0.278, 0.9523, 0.8348], ["O", 0.3935, 0.8102, 0.1368], ["O", 0.0616, 0.2989, 0.7157], ["O", 0.8594, 0.4388, 0.002], ["Ge", 0.4266, 0.8059, 0.5414], ["O", 0.1574, 0.2984, 0.0616], ["O", 0.2524, 0.688, 0.2877], ["O", 0.8165, 0.4849, 0.5242], ["O", 0.9316, 0.9096, 0.4223], ["O", 0.0413, 0.7143, 0.4214], ["O", 0.5696, 0.1758, 0.6964], ["O", 0.8715, 0.9729, 0.1801], ["O", 0.2163, 0.5878, 0.7442], ["O", 0.8234, 0.7044, 0.0942], ["Ge", 0.6323, 0.2859, 0.7889], ["O", 0.1239, 0.0611, 0.5865], ["O", 0.3655, 0.4434, 0.1506], ["Ge", 0.5971, 0.3506, 0.3447], ["Y", 0.3395, 0.511, 0.3494], ["Ge", 0.2681, 0.3289, 0.1595], ["O", 0.8406, 0.5314, 0.7619], ["O", 0.8405, 0.6484, 0.3385], ["O", 0.6353, 0.2562, 0.9351], ["O", 0.618, 0.578, 0.0509], ["O", 0.6956, 0.1117, 0.0943], ["O", 0.447, 0.7405, 0.9195], ["Ge", 0.3962, 0.7539, 0.2944], ["Y", 0.4546, 0.0328, 0.7824], ["Ge", 0.0425, 0.1885, 0.6038], ["Y", 0.6814, 0.6685, 0.203], ["O", 0.9298, 0.2063, 0.4967], ["O", 0.0998, 0.841, 0.9268], ["O", 0.3315, 0.1206, 0.429], ["O", 0.9204, 0.1229, 0.694], ["O", 0.2347, 0.5422, 0.496], ["O", 0.6846, 0.4814, 0.3234], ["O", 0.0828, 0.8371, 0.6864], ["O", 0.4169, 0.8892, 0.3542], ["O", 0.3612, 0.0789, 0.6341], ["Ge", 0.8258, 0.5019, 0.3761], ["Ge", 0.9622, 0.0914, 0.1568], ["Ge", 0.2078, 0.547, 0.8864], ["Y", 0.7719, 0.2768, 0.0678], ["O", 0.9033, 0.2191, 0.9232], ["O", 0.6568, 0.6872, 0.7932], ["O", 0.9236, 0.2344, 0.1792], ["O", 0.2478, 0.6398, 0.9989], ["O", 0.4214, 0.6905, 0.441], ["O", 0.3392, 0.1974, 0.1525], ["Ge", 0.2597, 0.0225, 0.5299], ["Ge", 0.1306, 0.919, 0.7997], ["O", 0.4556, 0.3743, 0.3947], ["O", 0.7657, 0.3021, 0.7258], ["Ge", 0.102, 0.7011, 0.2777], ["Y", 0.928, 0.3778, 0.8212], ["Y", 0.0203, 0.4395, 0.1002], ["Y", 0.777, 0.846, 0.7561], ["O", 0.7285, 0.8137, 0.4082], ["O", 0.5378, 0.9082, 0.5511], ["O", 0.3411, 0.3313, 0.6744], ["O", 0.0527, 0.0848, 0.2834]]}, "run_times": ["r²SCAN and HSE06 on the channel's crystal in our DFT code (8 atoms): 8 s on 16 vCPUs (Intel Xeon).", "melt, quench and vibrations of the glass with PET-MAD, 6 runs (110 atoms): 1,279 to 2,156 s each on 4 vCPUs (AMD EPYC, Intel Xeon).", "r²SCAN relaxation of the glass in our DFT code, 6 runs (110 atoms): 194 to 451 s each on 16 vCPUs (AMD EPYC, Intel Xeon).", "levels of the glass in our DFT code, once with HSE06 and twice with dielectric-dependent PBE0, 6 runs (110 atoms): 304 to 824 s each on 16 vCPUs (AMD EPYC, Intel Xeon).", "melt and quench of the insulator on the channel with PET-MAD, 10 runs (279 atoms): 930 to 4,121 s each on 16 vCPUs (AMD EPYC).", "r²SCAN relaxation of the stack in our DFT code, 10 runs (375 atoms): 166 to 498 s each on 16 vCPUs (AMD EPYC, Intel Xeon)."]}